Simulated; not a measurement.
{"formula": "MgMoO4·H2O", "space_group": "P-1", "property": "point defect", "of": {"defect": "Li on Mg's site"}, "method": {"name": "r²SCAN supercell at one k-point, searched from several starting structures in PBEsol, relaxed in VASP, given its energies by single points in our DFT code, corrected for its size, and set against HSE06's band edges", "program": "VASP 6.6.1 for the supercells' structures, with our DFT code for their energies, our DFT code for the band edges and the permittivity, and pydefect 0.10.1 for the correction", "known_error": "Twenty-four acceptors' levels were 0.26 eV from measured ones on average, and mostly too deep, and localised holes were up to 0.8 eV too deep; formation energies were 0.5 eV off for Schottky and Frenkel pairs, nearly all in halides, and a like calculation of neutral oxygen vacancies was 0.8 eV off. All those tests but the oxygen vacancies' had VASP's energies for the supercells, and not our DFT code's. The cells weren't relaxed again in our DFT code, which would usually change the energies only slightly. A capture's relaxation and emission peak are more sensitive to that."}, "notes": ["Charges from +1 to −1 were calculated, in a supercell of 90 atoms whose images lie 9.8 Å apart. There, at one mean-value k-point, away from Γ, VASP relaxed ten defect structures with PBEsol, and then, with r²SCAN, the best at each charge that the defect held. A relaxation stops, often at its first step in the second functional, once it is predicted to gain under 4 meV more in the first or 8 meV in the second, and that gain is counted. One that runs out of steps may have up to 50 meV left. The size correction (after Kumagai and Oba) uses a static permittivity of 5.4 to 7.4 by axis.", "The remaining notes are on the crystal's structure and ground state.", "In a wide-gap oxide of Ti, V, Nb, Ta, Mo or W, the gap in r²SCAN is typically 0 to 15% below the measured edge of absorption, by our tests."], "caution": "Some of these results are doubtful; see the notes after them.", "structure": {"cell": {"a": 5.656, "b": 5.832, "c": 6.889, "alpha": 100.8, "beta": 95.12, "gamma": 106.34}, "sites": [["Mg", "2i", 0.1405, 0.2092, 0.1937], ["Mo", "2i", 0.2449, 0.3787, 0.7489], ["O", "2i", 0.1202, 0.1386, 0.8758], ["O", "2i", 0.1428, 0.2687, 0.4944], ["O", "2i", 0.1425, 0.6342, 0.8303], ["O", "2i", 0.4085, 0.0295, 0.2173], ["O", "2i", 0.4243, 0.5292, 0.2066], ["H", "2i", 0.3691, 0.8525, 0.1895], ["H", "2i", 0.424, 0.9057, 0.8126]], "relaxed_in": "r²SCAN", "starting_structure": "a measured one from the Crystallography Open Database"}, "values": {"host_band_gap_eV": 5.69, "stable_charges": [1, 0, -1], "transition_levels": [{"charges": "+1/0", "above_valence_band_eV": null, "below_conduction_band_eV": null}, {"charges": "0/-1", "above_valence_band_eV": 1.95, "below_conduction_band_eV": 3.75, "kind": "hole localised at the defect"}], "formation_energy_with_fermi_level_at_valence_band_top_eV": {"+1": 0.35, "0": 1.72, "-1": 3.67}, "formation_energy_with_fermi_level_in_mid_gap_eV": 0.82, "growth_for_these_energies": {"favours_the_defect": "most", "chemical_potentials_from_elements_at_0_K_eV": {"Li": -3.43, "Mg": -5.65}, "in_equilibrium_with": ["O₂ gas at 1000 K and 1 bar", "solid MoO₃·2H₂O from the Materials Project", "solid Li₂MoO₄ from the Materials Project"]}, "unpaired_electrons": {"+1": 0, "0": 1, "-1": 0}, "capture_of_a_carrier": {"charge_before": 0, "captures": "electron", "zero_phonon_line_eV": 3.75, "relaxation_energy_eV": 2.3, "mean_phonon_energy_meV": 100, "huang_rhys_factor": 22.9, "classical_barrier_to_nonradiative_capture_eV": 0.23, "emission_peak_if_radiative_eV": 1.44, "emission_width_at_300_K_eV": 1.16}}, "ground_state": {"method": "r²SCAN", "program": "our DFT code", "energy_above_hull_meV_per_atom": 0, "magnetic_order": "none"}, "notes_on_the_results": {"notes": ["Aligned by the mean electrostatic potential, HSE06's valence-band top lies 0.74 eV below r²SCAN's, and its conduction-band bottom 0.38 eV above r²SCAN's, whose gap is 4.57 eV with the supercell's settings. Unless it is said below, a deep level stays put while those edges move, so its depth changes by that edge's shift.", "The formation energies and levels are from single points in our DFT code with r²SCAN, at the same k-point, on the structures that VASP relaxed: the perfect cell's and the defect's at charges of +1, 0 and −1, and also as the trapped hole distorts it. The elements' energies are our DFT code's too, as the chemical potentials are. The structures, the spins, the orbitals that decide which states count and the relaxation that follows a capture are VASP's. So are r²SCAN's own gap and band edges above, and the energy by which the perfect crystal traps a carrier, which therefore compares only roughly with the energies here.", "The level (+1/0) isn't settled, since if the localised hole comes out too deep, it comes out too near the valence band. The crossing (+1/−1) doesn't depend on that, and lies 1.66 eV above the valence-band top. At the level (0/−1) the hole is localised on a single O (one with 2 H and 1 Li neighbours). Its energy is taken from the orbital that it empties, in the distorted cell with that orbital filled, since r²SCAN would spread it out, and moves with the valence-band top from r²SCAN to HSE06.", "At a charge of −1, it has 6 O at 2.04 to 2.22 Å, where Mg had 6 O at 2.03 to 2.14 Å, and one H atom has moved 0.8 Å off its site. At a charge of +1, it has 5 O at 1.90 to 2.17 Å, where Mg had 6 O at 2.03 to 2.14 Å (of which 1 O is now 2.91 Å away), and lies 0.4 Å off the site, and one H atom has moved 2.7 Å off its site, and two O have formed a bond of 1.48 Å. At a charge of 0 the defect has the localised hole. 92% of its orbital is on one O. The O's 2 bonds to H, of 0.97 Å, lengthen by between 0.01 and 0.61 Å, and its bond to Li, of 2.13 Å, lengthens by 0.06 Å. The O moves 0.28 Å relative to those neighbours. A bond forms between one H and one O, which close from 1.92 to 1.02 Å.", "At a charge of 0 the defect can capture an electron from the conduction-band bottom, which frees 3.75 eV. The atoms then move, by 2.4 amu^½ Å in mass-weighted distance, and give 2.30 eV to phonons, so the emission peaks at 1.44 eV. Of that relaxation, 0.37 eV is the correction for the cell's size, mostly for the ions' polarisation beyond it. The motion and its forces are only those within the cell. By the forces that set off that motion, the phonons' mean energy is 100 meV, and so the Huang–Rhys factor is 23. That makes the band 1.13 eV wide at half its height in the cold, and 1.16 eV at 300 K. The two states' parabolas cross 0.23 eV up, which is the classical barrier to capture without light. Any error in HSE06's gap passes into these energies. Stiff modes rule the phonons' mean energy, so the Huang–Rhys factor is a lower bound. The electron is taken from its band's edge, though by this method it first traps itself in this crystal, by 1.00 eV, which would lower the zero-phonon line by as much. In our tests in GaN, this method's emission peaks were 0.15 to 0.9 eV too low.", "By this method a hole also traps itself in the perfect crystal, by 0.91 eV, so no more than the rest of its depth binds it to the defect.", "These numbers aren't settled, and are only for information. Counted from the valence-band top, the runs put the level (+1/0) at 1.37 eV.", "H₂ and O₂ are taken as no richer than at 1000 K and 1 bar, and all else is at 0 K. With the Fermi level less than 2.02 eV below the conduction-band bottom its energy is below zero, so it would form until it had pushed the Fermi level back.", "The charge 0 is stable by only 0.29 eV, which is within this method's error, so it may not be stable at all. This Li has no valence electron left to give once the defect's charge is −1, so at +1 the further holes are on the host's atoms. Only the nearest neighbours are listed, so longer bonds may be left out. In such a compound of Mo, HSE06's gap may be too wide as well as too narrow, and the levels' depths err with it. The edges' error also passes into the formation energies of charged states, and of those with a shallow or localised carrier."]}, "run_times": {"this_property": ["Our DFT code, r²SCAN single point (18 atoms, 48 k-points): 9 s on 4 vCPUs (AMD EPYC).", "Our DFT code, HSE06 single point with band energies (18 atoms, 30 k-points, bands at 4 k-points): 66 s on 16 vCPUs (AMD EPYC).", "Our DFT code, r²SCAN single point with band energies (18 atoms, 100 k-points, bands at 4 k-points): 9 s on 16 vCPUs (AMD EPYC).", "Our DFT code, r²SCAN DFPT Γ-point phonons, permittivity and Born charges with their ground state (18 atoms, 48 k-points, further k-points of its own for the field's response): 34 s on 16 vCPUs (AMD EPYC).", "pydefect, finite-size charge corrections, 17 runs: 2 to 5 s each on 4 vCPUs, summing to 49 s.", "Our DFT code, r²SCAN single point, 5 runs (90 atoms, 1 k-point): from 23 s (charged cell) to 58 s (spin-polarised) on 4 vCPUs (Intel Xeon), summing to 2.5 min.", "Our DFT code, r²SCAN single point with band energies (18 atoms, 100 k-points, bands at 15 k-points): 57 s on 4 vCPUs (Intel Xeon).", "Its runs, timed or not, include those on the perfect crystal, and any on an element, but not those behind its hull of competing phases."]}}